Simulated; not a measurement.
{"formula": "ZnGa2Te4", "space_group": "I-4", "property": "pair of antisites", "of": {"defect": "Ga and Zn on each other's sites", "charge": 0}, "method": {"name": "r²SCAN+rVV10 supercell, relaxed in a fixed cell", "program": "dft", "known_error": "It wasn't checked against measurement; in our tests larger cells changed it by up to 0.52 eV, and may change it by more where the two atoms aren't neighbours or leave their sites."}, "notes": ["Two nearby atoms of unlike elements, from among Ga, Te and Zn, were exchanged in a supercell of 63 atoms that repeats every 11.8 Å, and all atoms were relaxed in the fixed cell.", "Only the neutral defect was calculated, though in a crystal with a gap a charged one may cost less.", "An element's sites are numbered in the order in which the structure lists them.", "The values leave out spin–orbit coupling.", "The remaining notes are on the crystal's structure and ground state.", "The gap in r²SCAN+rVV10 is typically 20 to 30% too narrow, by our tests.", "With spin–orbit coupling a gap in r²SCAN+rVV10 is usually too narrow, so it needn't be nearer the real one than the gap without."], "values": {"energy_to_exchange_two_nearby_atoms_eV": 0.25}, "structure": {"cell": {"a": 5.971, "c": 11.811}, "sites": [["Zn", "2a", 0, 0, 0], ["Ga", "2b", 0, 0, 0.5], ["Ga", "2c", 0, 0.5, 0.25], ["Te", "8g", 0.2327, 0.2645, 0.6335]], "relaxed_in": "r²SCAN+rVV10", "starting_structure": "a calculated one from the Materials Project"}, "ground_state": {"method": "r²SCAN+rVV10", "program": "dft", "energy_above_hull_meV_per_atom": 0, "magnetic_order": "none"}, "notes_on_the_results": {"notes": ["The cheapest pair is Ga2–Zn (4.20 Å), whose exchange takes 0.25 eV.", "The mean distance to the atoms that were nearest to each site goes from 2.63 to 2.64 Å with Zn on Ga2's site (4 Te) and from 2.65 to 2.65 Å with Ga on Zn's site (4 Te).", "The crystal's gap in r²SCAN+rVV10 is 1.38 eV, and the swap leaves no level deep in it, and no free electrons or holes.", "A learned potential (PET-OMat) gave DFT its first guesses, and found no other low minimum by pushing the atoms around this pair, leaving aside any in which it goes back. Also relaxed: Ga1–Zn (4.22 Å), 0.01 eV higher. Further pairs were relaxed only with that potential, which puts Te–Zn (2.65 Å), Ga1–Te (2.63 Å) and Ga2–Te (2.63 Å) higher, though it can misrank them."]}, "run_times": {"this_property": ["The learned potential PET-OMat, relaxations of a supercell with an antisite pair (63 atoms, 5 defect positions): 27 s on 16 vCPUs (AMD EPYC).", "r²SCAN+rVV10 relaxation in a fixed cell, 3 runs (63 atoms, 4 k-points, 4 steps): 35 to 61 s each on 16 vCPUs, summing to 2.2 min.", "r²SCAN+rVV10 single point, 4 runs (63 atoms, 4 k-points, spin-polarised): 83 s to 2.8 min each on 4 vCPUs, summing to 7.9 min.", "r²SCAN+rVV10 single point, 2 runs (63 atoms, 3×3×3 k-mesh): 76 to 87 s each on 16 vCPUs (AMD EPYC).", "r²SCAN+rVV10 single point, 2 runs (7 atoms): 6 s (36 k-points) and 17 s (243 k-points) on 4 vCPUs (Intel Xeon 6975P-C).", "Together these used 2.0 vCPU-hours.", "Its runs, timed or not, include those on the perfect crystal."]}}